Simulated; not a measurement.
{"formula": "ZrTi2AgC", "space_group": "P4/mmm", "property": "relaxed structure and formation energy", "method": {"name": "r²SCAN", "program": "dft", "known_error": "On alloys and other crystals with few anions or none in our tests, it missed measured formation enthalpies by 0.05 eV per atom and volumes by 1.5% on average. Its competing phases and elements may have used any of our builds. Put on one zero, their energies agreed within 0.13 meV per atom in nine of ten, but about one magnetic run in fifty ended in another state."}, "notes": ["A learned potential took the relaxation's first steps, and DFT finished it. No distortion of lower symmetry was looked for, except any that an order of spins or orbitals brings, so the crystal may be unstable against one.", "The hull is built from a list of measured and predicted phases of these elements, in the same method. Most of those were relaxed by a learned potential and then loosely by DFT, which in a few left the potential's cell as it was.", "In our tests the cohesive energies of 22 transition metals missed by 0.4 eV per atom on average, and a compound carries its elements' errors in proportion.", "The states at the Fermi level are averaged over about 0.1 eV.", "Our list of phases has no other structure of this formula, so none was compared."], "values": {"formation_energy_eV_per_atom": -0.41, "energy_above_hull_meV_per_atom": 91, "cohesive_energy_eV_per_atom": 5.52, "band_gap_eV": 0.0, "states_at_fermi_level_per_eV_per_atom": 0.53, "unenhanced_sommerfeld_coefficient_mJ_per_K2_per_mol_of_atoms": 1.25, "density_g_per_cm3": 6.37, "volume_Å3_per_atom": 16.01, "magnetic_order": "none", "dimensions_of_bonding": 3, "is_polar": false, "nearest_neighbours_Å": {"Ti–C": 2.11, "Zr–C": 2.25, "Zr–Ag": 2.98}, "neighbours": {"Zr": "2 C at 2.25 Å (180° apart), 4 Ag at 2.98 Å and 8 Ti at 3.08 Å", "Ti": "2 C at 2.11 Å (180° apart), 4 Ti at 2.98 Å, 4 Zr at 3.08 Å and 4 Ag at 3.08 Å", "Ag": "4 Zr at 2.98 Å and 8 Ti at 3.08 Å [cuboctahedron]", "C": "4 Ti at 2.11 Å and 2 Zr at 2.25 Å [CTi₄Zr₂ octahedron]"}, "lowest_mixture_of_other_formulas": [{"formula": "Ti3C2", "space_group": "Fddd", "share_of_atoms": 0.5, "formation_energy_eV_per_atom": -0.903, "structure_is_from": "Alexandria"}, {"formula": "ZrAg", "space_group": "P4/nmm", "share_of_atoms": 0.4, "formation_energy_eV_per_atom": -0.123, "structure_is_from": "the Materials Project"}, {"formula": "Ti", "share_of_atoms": 0.1}], "energy_above_that_mixture_meV_per_atom": 91}, "structure": {"cell": {"a": 4.218, "c": 4.499}, "sites": [["Zr", "1a", 0, 0, 0], ["Ti", "2e", 0, 0.5, 0.5], ["Ag", "1c", 0.5, 0.5, 0], ["C", "1b", 0, 0, 0.5]], "relaxed_in": "r²SCAN", "before_relaxation": {"source": "a calculated one from the Alexandria database", "space_group": "P4/mmm", "cell": {"a": 4.238, "c": 4.522}, "sites": [["Zr", "1a", 0, 0, 0], ["Ti", "2e", 0, 0.5, 0.5], ["Ag", "1c", 0.5, 0.5, 0], ["C", "1b", 0, 0, 0.5]]}}, "notes_on_the_results": {"notes": ["The formation energy is relative to ω-Zr (lower in r²SCAN than its usual form), ω-Ti (lower in r²SCAN than its usual form), fcc Ag and graphite.", "No lower state came from starting with parallel or opposed spins."]}, "run_times": {"relaxation_and_ground_state": ["The learned potential PET-MAD, first guess at the structure, which DFT may not use (5 atoms): 12 s on 4 vCPUs (AMD EPYC).", "r²SCAN single point, 12 runs: from 6 s (5 atoms, 392 k-points, light settings) to 27 s (10 atoms, 196 k-points, spin-polarised, light settings) on 4 vCPUs (Intel Xeon), summing to 2.9 min.", "r²SCAN relaxation (5 atoms, 490 k-points, 5 steps): 18 s on 4 vCPUs (Intel Xeon).", "r²SCAN single point with band energies (5 atoms, 588 k-points, bands at 249 k-points): 13 s on 4 vCPUs (Intel Xeon).", "Together these used 14 vCPU-minutes."]}}